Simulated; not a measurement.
{"formula": "Tl2GeIBrCl2", "space_group": "I4mm", "property": "orbital make-up of the electronic states", "method": {"name": "r²SCAN+rVV10, with Löwdin's projections of the states", "program": "our DFT code", "known_error": "In our tests on 61 crystals, our DFT code and VASP agreed within 0.05 eV on a centre and 1 point on a share nine times in ten, but another choice of orbitals often changes a share by 10 to 60% of itself, and typically moves a centre by 0.1 eV, or by 0.3 for an early metal's d and 0.7 for a metal's p."}, "notes": ["Our DFT code projects the states on free atoms' orbitals, made orthogonal by Löwdin's method, and our own script averages over energy, so counts and shares are approximate.", "A shell's centre is the mean energy of the middle 80% of its filled states, over all its element's atoms, and its marks are the means around their 10% and 90% points. Its count includes its share of the bonds, so a formally empty shell has one too.", "Energies are from the valence-band top, and states are counted down to −17 eV. A shell may have gaps between its marks, so its centre is a mean and needn't be a level. Weight in a distant band can pull a mark far out, and the centre too.", "The shares of the highest filled and the lowest empty state are means over any states that are degenerate with them. Those within 0.3 eV can differ, since a flatter band nearby can outweigh that state.", "The rest of the states lies in shells that aren't named, such as most elements' outer s, or in no orbital, as between the atoms.", "These states are calculated without spin–orbit coupling, which would split Br 4p, I 5p and Tl 6p.", "The remaining notes are on the crystal's structure and ground state.", "Without spin–orbit coupling, the gap in r²SCAN+rVV10 of a halide of Tl or Pb is typically about 10% too narrow."], "values": {"filled_shells": {"Tl 6s": {"electrons_per_atom": 2.0, "centre_eV": -5.05, "lower_mark_eV": -6.1, "upper_mark_eV": -2.2}, "Tl 6p": {"electrons_per_atom": 0.8, "centre_eV": null, "lower_mark_eV": null, "upper_mark_eV": -2.0}, "Ge 4s": {"electrons_per_atom": 1.9, "centre_eV": -6.92, "lower_mark_eV": -11.3, "upper_mark_eV": -1.1}, "Ge 4p": {"electrons_per_atom": 1.7, "centre_eV": null, "lower_mark_eV": null, "upper_mark_eV": -2.5}, "I 5p": {"electrons_per_atom": 5.2, "centre_eV": -2.32, "lower_mark_eV": -4.4, "upper_mark_eV": -1.5}, "Br 4p": {"electrons_per_atom": 5.4, "centre_eV": -2.92, "lower_mark_eV": -4.8, "upper_mark_eV": -2.0}, "Cl 3p": {"electrons_per_atom": 5.4, "centre_eV": -4.07, "lower_mark_eV": -6.5, "upper_mark_eV": -2.6}}, "shares_within_0.3_eV_of_the_valence_band_top_percent": {"Cl 3p": 37, "Ge 4s": 35, "Br 4p": 8, "I 5p": 8, "Ge 4p": 6, "Tl 6p": 3, "Tl 6s": 1, "the rest": 2}, "shares_within_0.3_eV_of_the_conduction_band_bottom_percent": {"Ge 4p": 78, "Cl 3p": 3, "Br 4p": 2, "I 5p": 1, "Tl 6p": 1, "Ge 4s": 1, "the rest": 14}, "shares_of_the_highest_filled_state_percent": {"Cl 3p": 43, "Ge 4s": 38, "Br 4p": 8, "I 5p": 7, "Tl 6p": 2, "Tl 6s": 1, "the rest": 1}, "shares_of_the_lowest_empty_state_percent": {"Ge 4p": 83, "Br 4p": 1, "the rest": 15}}, "structure": {"cell": {"a": 5.133, "c": 17.015}, "sites": [["Tl", "2a", 0, 0, 0], ["Tl", "2a", 0, 0, 0.2701], ["Ge", "2a", 0, 0, 0.6232], ["I", "2a", 0, 0, 0.804], ["Br", "2a", 0, 0, 0.4641], ["Cl", "4b", 0, 0.5, 0.1274]], "relaxed_in": "r²SCAN+rVV10", "starting_structure": "a calculated one from the Open Quantum Materials Database"}, "ground_state": {"method": "r²SCAN+rVV10", "program": "our DFT code", "energy_above_hull_meV_per_atom": 30, "magnetic_order": "none"}, "notes_on_the_results": {"notes": ["Part of Tl 6p lies far down, among the s bands, which pull its lower mark down to −15.2 eV, and can pull its centre too, which comes out at −5.17 eV, so neither is given as a value.", "Part of Ge 4p lies far down, among the s bands, which pull its lower mark down to −16.1 eV, and can pull its centre too, which comes out at −6.28 eV, so neither is given as a value."]}, "run_times": {"this_property": ["Our DFT code, r²SCAN+rVV10 single point with density of states (7 atoms, 5×5×5 k-mesh, 11×11×11 k-mesh for the density of states): 17 s on 16 vCPUs (Intel Xeon)."]}}